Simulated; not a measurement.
{"formula": "SrCu6P2", "space_group": "P4/mmm", "property": "plasma frequency and Fermi velocity", "method": {"name": "r²SCAN", "program": "The DFT code and BoltzTraP2 26.3.1", "known_error": "In our tests on 28 metals, its plasma frequencies missed the measured ones by 13% in the median and were mostly too high, most of all in the magnets Fe and FeSn, at 1.7 and 2.6 times the measured."}, "notes": ["BoltzTraP2 interpolated the bands from 360 irreducible k-points. The sums over the Fermi surface are at 300 K, without spin–orbit coupling. The plasma frequency is Drude's, unscreened. All electrons are taken to have one mean free path λ, which isn't calculated. Correlations that make electrons heavier are left out."], "values": {"plasma_frequency_eV": 4.91, "rms_fermi_velocity_1e5_m_per_s": 7.62, "resistivity_times_mean_free_path_1e-16_ohm_m2": 16.4, "lowest_plasma_frequency_eV": 4.33, "highest_plasma_frequency_eV": 5.18, "resistivity_times_mean_free_path_along_best_axis_1e-16_ohm_m2": 14.7, "resistivity_times_mean_free_path_along_worst_axis_1e-16_ohm_m2": 21.2}, "structure": {"cell": {"a": 4.009, "c": 8.459}, "sites": [["Sr", "1a", 0, 0, 0], ["Cu", "1b", 0, 0, 0.5], ["Cu", "1d", 0.5, 0.5, 0.5], ["Cu", "4i", 0, 0.5, 0.3225], ["P", "2h", 0.5, 0.5, 0.1939]], "relaxed_in": "r²SCAN", "starting_structure": "a calculated one, made by putting other elements into a structure from the Materials Project or the Crystallography Open Database and relaxing it with the learned potential PET-OMat"}, "ground_state": {"method": "r²SCAN", "program": "dft", "energy_above_hull_meV_per_atom": 8, "magnetic_order": "none"}, "notes_on_the_results": {"notes": ["The plasma frequency is 5.18 eV in the ab plane and 4.33 along c, with a root mean square of 4.91. On their own k-mesh, these sums have 0.24 states per eV and atom at the Fermi level.", "The resistivity times λ is 14.7 × 10⁻¹⁶ Ω m² in the ab plane and 21.2 along c, with a harmonic mean of 16.4."]}, "run_times": {"this_property": ["r²SCAN single point with band energies, 2 runs (9 atoms, 300 k-points): 9 s (bands at 65 k-points) and 12 s (bands at 147 k-points) on 4 vCPUs (AMD EPYC).", "r²SCAN single point with band energies, 3 runs (9 atoms, 300 k-points): from 10 s (bands at 360 k-points) to 13 s (bands at 320 k-points) on 16 vCPUs (AMD EPYC), summing to 35 s.", "BoltzTraP2, band interpolation and Boltzmann transport, 3 runs (9 atoms, 6 bands): from 13 s (360 irreducible k-points) to 16 s (65 irreducible k-points) on 4 vCPUs (Intel Xeon), summing to 43 s.", "Together these used 14 vCPU-minutes."]}}